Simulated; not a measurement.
{"formula": "LaAuIn2", "space_group": "Cmcm", "property": "Bader charges", "method": {"name": "r²SCAN, with Bader's analysis of the density", "program": "our DFT code", "known_error": "In our tests on over 100 crystals, our DFT code's and VASP's mean charges of an element differed by 0.01 e in the median, and by about 0.3 e at most, in perchlorates, where our DFT code's match a calculation with all the electrons."}, "notes": ["A Bader charge is not an oxidation state: in a salt it's usually smaller, and in an alloy it also counts how the atoms share the space.", "Our own script averages the atoms' charges, and gives any maximum of the density on a bond between two like atoms of a non-metal or metalloid to those atoms.", "Electrons between the atoms, as in an electride, count as an atom's unless the density has a maximum there.", "The values leave out spin–orbit coupling."], "values": {"mean_charges_e": {"La": 1.44, "Au": -1.3, "In": -0.07}, "mean_basin_volumes_Å3": {"La": 23.8, "Au": 27.3, "In": 23.9}}, "structure": {"cell": {"a": 4.793, "b": 11.162, "c": 7.385}, "sites": [["La", "4c", 0, 0.0854, 0.25], ["Au", "4c", 0, 0.7964, 0.25], ["In", "8f", 0, 0.3698, 0.0498]], "relaxed_in": "r²SCAN", "starting_structure": "a calculated one from the Alexandria database"}, "ground_state": {"method": "r²SCAN", "program": "our DFT code", "energy_above_hull_meV_per_atom": 19, "magnetic_order": "none"}, "run_times": {"this_property": ["Our DFT code, r²SCAN single point with Bader charges (8 atoms, 540 k-points): 41 s on 4 vCPUs (Intel Xeon)."]}}